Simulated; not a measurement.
{"material": "amorphous SiO₂/largely crystalline HfO₂ with an oxide layer of 75% Dy and 25% Sm", "family": "dipole layers between amorphous silica and largely crystalline hafnia", "design": {"dopant": "Dy", "codopant": "Sm", "share": 25}, "added_cations_1e14_per_cm2": {"Dy": 5.44, "Sm": 1.81}, "method": "Learned potentials made this structure. NEP89 quenched the two films, and PET-MAD relaxed them, and then, with every mass set to 25 u, melted the middle of the stack at 5000 K, held it at 3200 K for 4.5 ps, cooled it to 1400 K in 9 ps and then to 100 K, and relaxed it. r²SCAN in our DFT code at 500 eV (PAW, Γ point, dipole correction) then relaxed it for up to 12 steps, towards 0.12 eV/Å. Atoms tagged 0 stayed where the potentials put them, and those tagged 2 moved as one body. The undoped stacks' and crystalline oxides' values were calculated beforehand in our DFT code, with the same PAW files. A threshold shift is the vacuum step of a blank, which is the same stack with a layer of HfO₂, less this stack's. The learned potential is poor for open 4f shells, so it melted Y in place of Dy, and only the DFT relaxation tells the two apart. There Dy is trivalent, with its 4f electrons held in the core, so their levels are left out of the gap. The learned potential is poor for open 4f shells, so it melted Y in place of Sm, and only the DFT relaxation tells the two apart. There Sm is trivalent, with its 4f electrons held in the core, so their levels are left out of the gap.", "check_against_measurements": "This method missed its check: for six elements, differences between mean shifts were 0.32 V off, where 0.25 was allowed and predicting no change gives 0.44. That supports a large change's direction, and not its size. The other quantities are unchecked. Measured with Dy alone, in other stacks: about −0.25 V from a 1 nm cap, of which an unknown share reached the interface (Van Elshocht et al., Journal of Vacuum Science and Technology B 27, 209, 2009). No measured shift was compared for Sm.", "limits": "There is no silicon channel, gate metal or fixed charge, and the layer was put at the interface by hand. The potentials have no explicit long-range electrostatics. PET-MAD's energies favour large dipoles more than r²SCAN's do, so it probably exaggerates differences between layers. The slab's free faces can set its gap. The melt's height is fixed by an assumed volume for each oxide, which the added thickness mostly repeats.", "note": "This is one small glass. Its step scatters from glass to glass by 0.6 to 1.2 V, depending on the layer, so only the mean of many is a prediction. A state's shares are as our DFT code divides it among the atoms, and another division would give other shares.", "caution": "Some of these results are doubtful; see the notes after them.", "zero_of_the_shifts": "The blank only adds HfO₂ to HfO₂, which should shift nothing, yet its vacuum step lies 0.26 ± 0.05 V from that of the stack with no layer, for an unknown cause. So the zero of these shifts is unsure by about that much, and those from the blank were mostly more negative than the measured ones.", "threshold_shift_of_all_cells_V": {"mean": -0.396, "standard_error": 0.062, "cells": 128, "mean_from_the_stack_with_no_layer": -0.131}, "r2SCAN": {"vacuum_step_hafnia_less_silica_eV": -1.112, "slab_gap_eV": 4.451, "highest_filled_state_shares": {"Si": 0.02, "O": 0.95, "Hf": 0.02, "Dy": 0.01, "Sm": 0.01}, "lowest_empty_state_shares": {"Si": 0.0, "O": 0.4, "Hf": 0.6, "Dy": 0.0, "Sm": 0.0}, "threshold_shift_V": -0.754, "largest_force_left_eV_per_angstrom": 0.086, "dopants": {"Dy": {"effective_coordination_number": 5.84, "oxygen_bond_angstrom": 2.288, "share_of_its_oxygens_on_Si": 0.68, "share_of_its_oxygens_on_Hf": 0.5}, "Sm": {"effective_coordination_number": 6.09, "oxygen_bond_angstrom": 2.349, "share_of_its_oxygens_on_Si": 0.5, "share_of_its_oxygens_on_Hf": 0.64}}, "Si_O_Si_bridges": 37, "oxygens_on_one_Si": 22, "O_O_bonds": 0}, "structure_from_the_learned_potentials": {"cell_angstrom": [10.5, 10.5, 29.0], "elements": "Si O O O O Si O Si O O O O O O O O Si O O O O Si Si O Si Si Si Si O O O O O O O O O Si O O O Si Si O O O Si O Si Si Si Si O O Si O O O O O O O Si Si O O Si Si O Si O O O O O O O Hf O O O O O O Hf Hf Hf Hf Hf Hf Hf O O Hf Hf Hf Hf Hf Hf Hf Hf Hf Hf O O O O O Hf O O O Hf O O Hf O O O O O O O O O O O O O Hf O O Hf O O O O O Hf O O O O O O Dy Dy O Sm Dy O Dy Dy O O O Dy O Sm O O O O O", "tags": "00000110011001011111111110001000100000011011111001110100100101001111111022111212111212111222212111111221221221112122111222122212221122221112211211111111111111111111", "positions_angstrom": [[9.438, 1.567, 7.286], [3.667, 6.087, 7.445], [10.252, 8.343, 5.665], [7.912, 2.169, 7.438], [0.241, 3.894, 8.567], [0.25, 0.115, 9.829], [10.136, 3.858, 13.48], [0.986, 3.529, 7.193], [6.335, 0.138, 7.2], [5.864, 7.868, 16.245], [0.562, 0.3, 13.993], [3.45, 8.221, 8.968], [4.907, 9.695, 5.308], [1.743, 2.775, 12.145], [9.073, 8.654, 8.164], [3.777, 5.905, 11.179], [2.228, 6.37, 11.361], [4.133, 2.064, 11.292], [0.636, 8.162, 14.986], [2.099, 7.868, 11.862], [6.453, 5.943, 11.713], [5.26, 5.621, 10.648], [0.266, 4.903, 16.865], [3.464, 7.629, 14.923], [0.034, 5.151, 9.578], [6.342, 1.71, 7.555], [2.511, 9.424, 8.378], [1.383, 8.343, 5.869], [8.178, 7.643, 10.67], [2.467, 2.821, 7.316], [5.47, 8.047, 7.249], [5.261, 2.635, 6.739], [8.735, 7.075, 16.182], [9.355, 0.16, 6.505], [1.267, 4.969, 6.519], [10.402, 2.577, 6.43], [9.43, 6.233, 8.905], [3.481, 10.419, 5.72], [10.253, 1.352, 8.68], [1.824, 10.399, 9.456], [5.489, 6.532, 9.332], [2.72, 5.62, 6.199], [3.162, 2.084, 12.621], [5.278, 5.54, 15.108], [5.826, 1.78, 9.118], [3.193, 0.525, 13.201], [0.712, 4.043, 12.34], [7.583, 8.795, 5.92], [6.082, 9.27, 6.385], [5.519, 2.494, 10.547], [7.314, 7.337, 12.042], [9.279, 7.832, 9.514], [2.229, 6.995, 5.435], [0.04, 0.702, 11.328], [9.071, 9.065, 6.576], [2.196, 9.582, 5.15], [1.37, 6.014, 9.976], [1.453, 8.596, 7.475], [3.56, 4.339, 5.532], [6.728, 2.132, 11.567], [3.37, 10.364, 7.36], [10.284, 9.029, 10.086], [4.518, 7.212, 8.257], [3.714, 2.834, 6.219], [7.861, 1.718, 16.449], [10.149, 4.366, 11.006], [6.727, 2.142, 15.432], [4.688, 6.927, 15.703], [3.687, 2.872, 13.95], [9.924, 0.415, 12.837], [5.468, 4.081, 10.253], [3.457, 1.497, 5.289], [0.265, 9.979, 21.824], [3.769, 2.205, 22.032], [8.236, 6.83, 13.298], [7.241, 6.378, 18.118], [9.17, 0.787, 19.699], [7.268, 0.733, 23.412], [5.505, 3.639, 20.188], [7.264, 9.978, 21.825], [1.903, 0.821, 19.783], [5.507, 9.106, 20.088], [0.368, 1.141, 17.7], [5.516, 7.139, 23.843], [7.297, 5.039, 19.715], [3.767, 0.731, 23.411], [7.482, 10.142, 19.774], [5.568, 7.769, 18.308], [0.354, 5.094, 19.788], [2.016, 8.57, 22.308], [9.017, 3.323, 22.328], [9.015, 4.697, 23.797], [2.018, 1.883, 23.848], [9.212, 8.16, 14.588], [5.517, 8.569, 22.308], [0.294, 10.099, 19.601], [2.116, 2.3, 18.397], [5.46, 2.593, 18.406], [3.688, 5.068, 19.787], [0.347, 10.381, 16.099], [3.554, 9.989, 19.697], [7.266, 5.989, 23.422], [3.766, 5.99, 23.422], [3.981, 6.386, 17.14], [9.016, 7.138, 23.843], [5.515, 9.944, 23.775], [1.624, 5.37, 12.501], [2.014, 4.697, 23.797], [5.518, 3.321, 22.329], [2.021, 3.564, 20.205], [0.175, 6.262, 17.828], [3.981, 1.162, 18.503], [0.266, 5.989, 23.421], [2.056, 6.134, 19.675], [3.764, 4.729, 21.843], [0.267, 0.733, 23.411], [7.349, 8.895, 18.23], [6.733, 1.271, 19.022], [0.203, 8.968, 17.821], [0.265, 4.731, 21.842], [5.516, 4.698, 23.796], [7.267, 4.731, 21.842], [2.48, 2.302, 16.399], [0.267, 2.208, 22.032], [9.019, 9.942, 23.776], [2.015, 7.139, 23.841], [7.068, 3.89, 18.044], [3.767, 7.453, 22.026], [0.265, 7.452, 22.024], [9.017, 8.568, 22.308], [9.078, 6.186, 19.793], [8.967, 3.689, 20.103], [2.018, 3.322, 22.328], [9.017, 1.881, 23.85], [7.266, 7.452, 22.025], [7.268, 2.207, 22.034], [0.583, 3.816, 18.13], [5.346, 6.24, 19.721], [8.981, 7.563, 18.227], [5.519, 1.882, 23.85], [2.018, 9.944, 23.776], [1.945, 8.856, 20.215], [9.138, 8.767, 20.112], [3.762, 9.978, 21.823], [8.754, 1.507, 13.064], [7.396, 5.317, 16.08], [8.189, 3.595, 12.695], [6.073, 0.921, 14.548], [3.496, 4.189, 15.764], [2.049, 7.642, 16.903], [1.559, 5.232, 15.984], [3.827, 0.967, 15.371], [6.974, 0.161, 12.73], [9.035, 9.528, 12.886], [9.032, 9.785, 15.657], [2.319, 9.896, 15.93], [2.229, 9.014, 13.636], [3.749, 8.743, 18.158], [8.929, 2.419, 18.153], [5.334, 2.576, 16.307], [9.353, 4.328, 16.417], [6.403, 8.611, 12.372], [7.148, 3.485, 14.592], [3.691, 3.827, 18.172]]}, "structure_after_r2SCAN": {"cell_angstrom": [10.5, 10.5, 29.0], "elements": "Si O O O O Si O Si O O O O O O O O Si O O O O Si Si O Si Si Si Si O O O O O O O O O Si O O O Si Si O O O Si O Si Si Si Si O O Si O O O O O O O Si Si O O Si Si O Si O O O O O O O Hf O O O O O O Hf Hf Hf Hf Hf Hf Hf O O Hf Hf Hf Hf Hf Hf Hf Hf Hf Hf O O O O O Hf O O O Hf O O Hf O O O O O O O O O O O O O Hf O O Hf O O O O O Hf O O O O O O Dy Dy O Sm Dy O Dy Dy O O O Dy O Sm O O O O O", "tags": "00000110011001011111111110001000100000011011111001110100100101001111111022111212111212111222212111111221221221112122111222122212221122221112211211111111111111111111", "positions_angstrom": [[9.438, 1.567, 7.286], [3.667, 6.087, 7.445], [10.252, 8.343, 5.665], [7.912, 2.169, 7.438], [0.241, 3.894, 8.567], [0.242, 0.118, 9.77], [10.056, 3.868, 13.39], [0.986, 3.529, 7.193], [6.335, 0.138, 7.2], [5.603, 8.582, 15.918], [0.472, 0.575, 13.736], [3.45, 8.221, 8.968], [4.907, 9.695, 5.308], [1.618, 2.838, 11.908], [9.073, 8.654, 8.164], [3.763, 5.907, 11.214], [2.21, 6.393, 11.363], [3.962, 2.146, 10.994], [0.512, 8.536, 14.856], [2.051, 7.893, 11.829], [6.433, 5.99, 11.704], [5.239, 5.654, 10.647], [0.082, 5.497, 16.493], [3.209, 7.931, 14.789], [0.038, 5.177, 9.543], [6.342, 1.71, 7.555], [2.511, 9.424, 8.378], [1.383, 8.343, 5.869], [8.164, 7.643, 10.654], [2.467, 2.821, 7.316], [5.47, 8.047, 7.249], [5.261, 2.635, 6.739], [8.505, 7.638, 15.943], [9.355, 0.16, 6.505], [1.267, 4.969, 6.519], [10.402, 2.577, 6.43], [9.43, 6.233, 8.905], [3.481, 10.419, 5.72], [10.253, 1.352, 8.68], [1.824, 10.398, 9.45], [5.485, 6.569, 9.346], [2.72, 5.62, 6.199], [3.064, 2.206, 12.358], [5.148, 6.099, 14.926], [5.818, 1.786, 9.085], [3.134, 0.715, 13.042], [0.63, 4.086, 12.264], [7.583, 8.795, 5.92], [6.082, 9.27, 6.385], [5.428, 2.549, 10.45], [7.244, 7.426, 12.006], [9.277, 7.837, 9.515], [2.229, 6.995, 5.435], [-0.017, 0.833, 11.178], [9.071, 9.065, 6.576], [2.196, 9.582, 5.15], [1.388, 5.998, 9.968], [1.453, 8.596, 7.475], [3.56, 4.339, 5.532], [6.559, 2.196, 11.534], [3.37, 10.364, 7.36], [10.286, 9.036, 10.08], [4.518, 7.212, 8.257], [3.714, 2.834, 6.219], [7.678, 2.207, 16.112], [10.071, 4.465, 10.967], [6.519, 2.608, 15.122], [4.533, 7.458, 15.553], [3.632, 3.12, 13.567], [9.8, 0.626, 12.634], [5.476, 4.14, 10.182], [3.457, 1.497, 5.289], [0.097, 10.791, 21.432], [3.601, 3.017, 21.641], [8.136, 6.978, 13.302], [7.022, 7.061, 17.78], [9.003, 1.501, 19.375], [7.1, 1.545, 23.021], [5.322, 4.391, 19.776], [7.096, 10.79, 21.434], [1.756, 1.578, 19.441], [5.352, 9.868, 19.732], [0.235, 1.682, 17.373], [5.348, 7.952, 23.452], [7.098, 5.754, 19.334], [3.599, 1.543, 23.02], [7.312, 10.872, 19.397], [5.416, 8.473, 18.016], [0.167, 5.787, 19.385], [1.848, 9.382, 21.917], [8.848, 4.135, 21.937], [8.846, 5.509, 23.406], [1.849, 2.695, 23.456], [9.146, 8.534, 14.351], [5.348, 9.382, 21.917], [0.135, 10.83, 19.235], [1.965, 2.975, 17.998], [5.282, 3.302, 18.011], [3.533, 5.818, 19.305], [0.2, 10.838, 15.831], [3.398, 10.724, 19.322], [7.097, 6.801, 23.031], [3.597, 6.802, 23.031], [3.96, 7.007, 17.072], [8.847, 7.95, 23.452], [5.346, 10.756, 23.384], [1.603, 5.374, 12.51], [1.846, 5.509, 23.406], [5.349, 4.133, 21.938], [1.861, 4.374, 19.814], [-0.098, 6.831, 17.463], [3.819, 1.814, 18.053], [0.098, 6.801, 23.03], [1.885, 6.882, 19.069], [3.596, 5.541, 21.452], [0.099, 1.545, 23.02], [7.188, 9.599, 17.869], [6.551, 2.012, 18.698], [0.022, 9.54, 17.536], [0.097, 5.543, 21.45], [5.348, 5.51, 23.405], [7.098, 5.543, 21.451], [2.278, 2.829, 15.998], [0.098, 3.02, 21.641], [8.851, 10.754, 23.385], [1.847, 7.951, 23.45], [6.882, 4.578, 17.623], [3.598, 8.265, 21.635], [0.097, 8.264, 21.633], [8.848, 9.38, 21.917], [8.892, 6.922, 19.473], [8.815, 4.447, 19.726], [1.85, 4.134, 21.937], [8.849, 2.694, 23.459], [7.098, 8.264, 21.634], [7.1, 3.019, 21.642], [0.392, 4.424, 17.761], [5.207, 6.988, 19.483], [8.775, 8.243, 17.912], [5.351, 2.694, 23.459], [1.849, 10.756, 23.385], [1.777, 9.604, 19.828], [8.963, 9.513, 19.754], [3.593, 10.79, 21.432], [8.615, 1.684, 12.86], [7.267, 5.867, 15.673], [8.111, 3.762, 12.454], [5.879, 1.302, 14.361], [3.27, 4.694, 15.121], [1.897, 8.131, 16.826], [1.416, 5.834, 15.703], [3.686, 1.363, 15.224], [6.84, 0.306, 12.707], [8.931, 9.73, 12.619], [8.892, 10.241, 15.291], [2.155, 10.332, 15.71], [2.1, 9.278, 13.472], [3.591, 9.426, 17.849], [8.775, 3.081, 17.769], [5.146, 3.122, 15.944], [9.216, 4.895, 15.962], [6.336, 8.71, 12.283], [6.959, 3.911, 14.235], [3.502, 4.461, 17.759]]}, "notes_on_the_results": {"known_limit": "Where our DFT code holds a lanthanide's 4f shell in the core, it uses pslibrary's PAW files with an added f projector. That projector was set by agreement with VASP, so a repeat in VASP isn't wholly independent. "}, "run_times": ["melt and quench of 2 cells with the learned potential PET-MAD, 64 runs (164 atoms): 2,102 to 5,793 s each on 4 vCPUs (AMD EPYC, Intel Xeon).", "r²SCAN relaxation in our DFT code, 128 runs (164 atoms): 162 to 1,256 s each on 16 vCPUs (AMD EPYC, Intel Xeon).", "HSE06 single point in our DFT code, 4 runs (164 atoms): 432 to 1,277 s each on 16 vCPUs (AMD EPYC, Intel Xeon)."]}